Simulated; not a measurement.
{"formula": "Hg5Te4S", "space_group": "R3m", "property": "relaxed structure and formation energy", "method": {"name": "r²SCAN+rVV10", "program": "our DFT code", "known_error": "On compounds with a large volume per atom in our tests, it missed measured formation enthalpies by 0.06 eV per atom and volumes by 1.7% on average. Its competing phases and elements may have used one too. Put on one zero, their energies agreed within 0.13 meV per atom in nine of ten, but about one magnetic run in fifty ended in another state."}, "notes": ["A learned potential took the relaxation's first steps, and DFT finished it. No distortion of lower symmetry was looked for, except any that an order of spins or orbitals brings, so the crystal may be unstable against one.", "The values with spin–orbit coupling rest on a further run, with no atom moved. All the others leave it out. In our tests on six compounds, our DFT code and VASP differed by 0.01 eV per atom on average in the coupling's effect on the formation energy.", "The hull is built from a list of measured and predicted phases of these elements, in the same method. Most of those were relaxed by a learned potential and then loosely by DFT, which in a few left the potential's cell as it was.", "A label such as Hg1 counts that element's sites, in the structure's order.", "The formation energy is relative to solid Hg, trigonal Te and orthorhombic S₈.", "Our list of phases has no other structure of this formula, so none was compared."], "caution": "Some of these results are doubtful; see the notes after them.", "structure": {"cell": {"a": 4.53, "c": 55.433}, "sites": [["Hg", "3a", 0, 0, 0], ["Hg", "3a", 0, 0, 0.1949], ["Hg", "3a", 0, 0, 0.3904], ["Hg", "3a", 0, 0, 0.5973], ["Hg", "3a", 0, 0, 0.7925], ["Te", "3a", 0, 0, 0.1443], ["Te", "3a", 0, 0, 0.5467], ["Te", "3a", 0, 0, 0.742], ["Te", "3a", 0, 0, 0.9489], ["S", "3a", 0, 0, 0.3444]], "relaxed_in": "r²SCAN+rVV10", "before_relaxation": {"source": "a calculated one from the Alexandria database", "space_group": "R3m", "cell": {"a": 4.615, "c": 56.451}, "sites": [["Hg", "3a", 0, 0, 0], ["Hg", "3a", 0, 0, 0.1954], ["Hg", "3a", 0, 0, 0.391], ["Hg", "3a", 0, 0, 0.5977], ["Hg", "3a", 0, 0, 0.7931], ["Te", "3a", 0, 0, 0.1448], ["Te", "3a", 0, 0, 0.547], ["Te", "3a", 0, 0, 0.7426], ["Te", "3a", 0, 0, 0.949], ["S", "3a", 0, 0, 0.345]]}}, "values": {"formation_energy_eV_per_atom": -0.143, "energy_above_hull_meV_per_atom": 34, "cohesive_energy_eV_per_atom": 1.82, "band_gap_eV": 0.0, "states_at_fermi_level_per_eV_per_atom": 0.02, "unenhanced_sommerfeld_coefficient_mJ_per_K2_per_mol_of_atoms": 0.06, "density_g_per_cm3": 7.82, "volume_Å3_per_atom": 32.83, "magnetic_order": "none", "formation_energy_with_spin_orbit_eV_per_atom": -0.16, "band_gap_with_spin_orbit_eV": 0.0, "states_at_fermi_level_with_spin_orbit_per_eV_per_atom": 0.016, "dimensions_of_bonding": 3, "is_polar": true, "nearest_neighbours_Å": {"Hg–S": 2.55, "Hg–Te": 2.8}, "neighbours": {"Hg1": "3 S at 2.69 Å and 1 Te at 2.83 Å [HgS₃Te, with angles of 103 and 115°]", "Hg2, Hg4 and Hg5": "4 Te at 2.80 to 2.81 Å [HgTe₄ tetrahedron]", "Hg3": "1 S at 2.55 Å and 3 Te at 2.80 Å [HgSTe₃ tetrahedron]", "Te1, Te2, Te3 and Te4": "4 Hg at 2.80 to 2.83 Å", "S": "4 Hg (1 at 2.55 and 3 at 2.69 Å)"}, "lowest_mixture_of_other_formulas": [{"formula": "HgTe", "space_group": "F-43m", "share_of_atoms": 0.8, "formation_energy_eV_per_atom": -0.161, "structure_is_from": "the Materials Project"}, {"formula": "HgS", "space_group": "P3_221", "share_of_atoms": 0.2, "formation_energy_eV_per_atom": -0.242, "structure_is_from": "the Materials Project"}], "energy_above_that_mixture_meV_per_atom": 34}, "notes_on_the_results": {"notes": ["The states at the Fermi level are averaged over about 0.1 eV. Its bands overlap so little that this average may be what gives it most of them, so they and the Sommerfeld coefficient are only rough.", "Through its 1 Te and 3 S, Hg1 shares corners with 12 Hg (Hg–S/Te–Hg 103 to 115°). Through their 4 Te, Hg2, Hg4 and Hg5 each share corners with 12 Hg (Hg–Te–Hg 107 to 111°). Through its 3 Te and 1 S, Hg3 shares corners with 12 Hg (Hg–S/Te–Hg 103 to 111°).", "The relaxed crystal is itself among the listed phases, one from Alexandria.", "No lower state came from starting with parallel spins.", "Any gap is under 0.05 eV, as the valence and conduction bands touch or nearly do.", "With spin–orbit coupling any gap is at most 0.03 eV.", "Its bands, in r²SCAN+rVV10, touch or overlap only slightly, and that functional can close a real gap."]}, "run_times": {"relaxation_and_ground_state": ["The learned potential PET-MAD, first guess at the structure, which DFT may not use (10 atoms): 9 s on 4 vCPUs (Intel Xeon).", "Our DFT code, r²SCAN+rVV10 single point, 5 runs (10 atoms): from 8 s (121 k-points, light settings) to 33 s (289 k-points) on 4 vCPUs, summing to 1.8 min.", "Our DFT code, r²SCAN+rVV10 relaxation (10 atoms, 128 k-points, 5 steps): 61 s on 4 vCPUs (Intel Xeon Platinum 8259CL).", "Our DFT code, r²SCAN+rVV10 single point with band energies, 4 runs (10 atoms, 169 k-points): from 35 s (bands at 10 k-points) to 88 s (bands at 267 k-points) on 4 vCPUs, summing to 3.7 min.", "Our DFT code, r²SCAN+rVV10 single point with density of states (10 atoms, 100 k-points, 800-point k-mesh for the density of states): 61 s on 4 vCPUs (AMD EPYC 9R45).", "Our DFT code, r²SCAN+rVV10+SOC single point with density of states (10 atoms, 100 k-points, 800-point k-mesh for the density of states): 2.9 min on 16 vCPUs (AMD EPYC 9R45).", "Our DFT code, r²SCAN+rVV10+SOC single point with band energies (10 atoms, 100 k-points, bands at 11 k-points): 57 s on 16 vCPUs (AMD EPYC).", "Our DFT code, r²SCAN+rVV10+SOC single point with band energies (10 atoms, 100 k-points, with a search for the band edges over many further k-points): 4 s on one H100 GPU.", "Together these used 93 vCPU-minutes and 4 s of an H100."]}}